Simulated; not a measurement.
{"title": "A matched pair for the selective deposition of HfO₂: HfI₄, with SiMe₂(NMe₂)₂ as the inhibitor, on Ru(0001) and on HfO₂", "precursor": "HfI₄ [hafnium tetraiodide]", "inhibitor": "SiMe₂(NMe₂)₂ [bis(dimethylamino)dimethylsilane]", "co-reactant": "H₂O [water]", "series": ["Selective deposition: each precursor, after SiMe₂(NMe₂)₂ [bis(dimethylamino)dimethylsilane], on two surfaces. The first is bare Ru(0001), and the second is amorphous HfO₂ with 6.7 OH per nm²", "Selective deposition: HfI₄ [hafnium tetraiodide], after each inhibitor, on two surfaces. The first is bare Ru(0001), and the second is amorphous HfO₂ with 6.7 OH per nm²"], "method": "Plane-wave PAW DFT, on periodic slabs. Learned potentials quenched any glass and proposed the poses and paths, and r²SCAN+rVV10 refined the lowest, so it gives the structures, bond lengths and charges. The other functionals' energies are single points on those structures, with hybrids only where the slab has a gap. A lower pose or path may exist, and only a few sorts of first reaction were searched. On a layer those were up to three sorts at what is left of the surface, and one attack on the inhibitor.", "known_errors": "Such calculations failed our test of whether they predict a measured selectivity. A kinetic rule, which we fixed beforehand, turned their energies into a call of growth on one surface, on the other, or with no selectivity. It was right for 22 of 50 published cases (44%), where always saying “no selectivity” is right for 25. Of the 25 selective cases it got 6 and had 3 backwards, and it called 9 of the other 25 selective. Where all the functionals agreed it was right for 19 of 38. On 24 further cases it got 11, as does that same guess. This tests the slabs, the energies and that rule together, and says nothing of any one energy's accuracy. The simpler comparisons of rates that are given here weren't tested themselves, and neither they nor the methods' agreement should be read as a forecast of whether or where a film grows. Each surface is one small, ideal patch, which is taken to stay as it is. A rate is that of the most reactive site that was found, however scarce, so a face with few such sites can seem as reactive as one with many. Steps, grain boundaries, dirt, later reactions, the precursor's decomposition in the gas and the growth of nuclei are left out, so a ratio of first steps' rates isn't a film's selectivity. This method's transition states missed our check against measurements: r²SCAN+rVV10 put 18 of 19, mostly of small molecules on silicon and metals, lower against the gas than experiments do, and was off by 0.38 eV on average (76% of their mean size, or 3.7 decades in a rate at 250 °C), and rev-vdW-DF2 by 0.30 eV (59%). A second check judged r²SCAN+rVV10's mean errors by pass marks that we fixed beforehand. Its measurements are mostly of small molecules, and its desorptions mostly of weakly bound ones, near 200 K. The 55 free-energy barriers to desorption from metals were 22% off, mostly too high, which passes, but is no better than guessing one value for all (rev-vdW-DF2 was 30% off, mostly too low, and misses). Without Au and Ag r²SCAN+rVV10's error is 32%, which would miss. The 31 on bare oxides and graphite were 18% off, which passes (rev-vdW-DF2 was 29% off, and misses). The 20 prefactors of desorption were 1.5 decades off, mostly too high, which only just passes, but is no better than guessing one value for all. The 16 free-energy barriers to a first reaction on metals were 26% off, mostly too low, which misses (rev-vdW-DF2 was 26% off, mostly too low, and misses). The 14 free-energy barriers to a layer's decomposition on metals were 51% off, mostly too high, which misses, and is no better than guessing one value for all (rev-vdW-DF2 was 50% off, and misses). The worst was four times too high, in a perfect layer that left its fragments no free site, and 3 more layers gave no value. The 10 chances that a precursor reacts at a collision were 4.2 decades off, too high in 8, which misses, and is no better than guessing one value for all (rev-vdW-DF2 was 4.0 decades off, too high in 8, and misses). About half of those references are our estimates from the dose that saturates a face, whereas the calculation is for its best site. The 12 chances that H₂ or CH₄ reacts at a collision with a metal were 1.6 decades off, too high in 12, which passes (rev-vdW-DF2 was 1.0 decades off, too high in 10, and passes). The 43 full layers' densities were 27% off, which misses. On metals the outcome was right for 42 of 43 molecules that react on heating, and 18 of 27 that leave whole, which misses. Another 5 of its slowest cases hadn't ended. No rate was checked for a precursor of Mo, Ru or Hf, on a native oxide, or for any precursor on a layer.", "definitions": "Energies are electronic ones, in eV, with no zero-point term. A binding energy, a top and a reaction energy count from the surface and the molecule apart, and are negative where they lie lower. A reaction's top is its highest saddle, or what stands in for one, and its products may lie higher still. Its barrier is that top above the whole molecule's bound state, as it's given. No barrier was searched between that state and the gas or a path's start, so the desorption barrier is taken as the binding's size. A reaction's values are those of the site where its path was followed, and its product may lie lower at another. A table of the fastest reaction's rates takes each method's own fastest at each temperature. But on a layer each reaction's way in from the gas was followed too, and gives the top where it's the harder step. A layer's loss counts from the intact layer, with any co-reactant apart. It's that of one of the better-held molecules, so a weaker one may go sooner, and the last ones later. A method that has no value for it is given r²SCAN+rVV10's in the fates. Those and the uptakes are a freshly dosed layer's, before any co-reactant. A star marks what is bound to the surface, and ·H a molecule or ligand that has taken up a hydrogen.", "rates": {"about": "Rates are by transition-state theory, from each named method's energies on r²SCAN+rVV10's structures, with a value for each temperature. The spread is the range of the methods' logarithms. rev-vdW-DF2 and optB88-vdW are close kin, so their agreement shows little. Gases are ideal, with their translation, rigid rotation, symmetry number and spin. Calculated vibrations are r²SCAN+rVV10's harmonic ones, of the whole molecule and of the surface's light atoms that it engages. A small imaginary one counts as real, and any under 50 cm⁻¹ is raised to that. Vibrations from the clean face are r²SCAN+rVV10's harmonic ones for the same sort of state without the inhibitor, so they leave out any entropy that crowding takes. Estimated vibrations come from a rule of ours, which turns a gas's rigid motions into soft vibrations and is fitted to calculated ones, so their prefactors are only typical ones. On 919 calculated states, most of them outside that fit, it misses the free energy's thermal part by 12% on average (about 13-fold in a rate at 280 °C), and by far more with bulky ligands, so it's shifted to match a like calculated state where there is one. Every site is taken to cover 0.2 nm², to match the calculated one, to ignore its neighbours and to trap each molecule that strikes it while it's empty. Desorption follows from that by detailed balance. “At once” marks a constant over kT/h, about 10¹³ s⁻¹, where this theory fails and no spread is given. A reaction's rate is how fast an unreacted site is converted for good, if that were its only reaction. A product can fall back until its by-product leaves, or until a further step uses it up, which is assumed to take a second. Only the time that a site spends unreacted is counted, so a rate can exceed that step's. A reaction with no barrier, whose product lies below the bound molecule, is taken straight from the gas, with no wait as that molecule, so its rate is an upper limit. A layer's group that leaves as a molecule counts as lost only once it's in the gas. An H atom that splits off an arriving molecule on a metal is assumed not to return. The rate includes the wait for a molecule, so it can't exceed the collisions, and methods that all reach that limit may still differ on the barrier. Tunnelling, other conformers and a weakly bound molecule's free gliding are left out, so the spread isn't the whole error. These are single steps on an ideal face, and not rates of growth.", "celsius": [150, 250, 350], "pressures_Pa": {"precursor": 10, "inhibitor": 100, "co-reactant": 100}}, "surfaces": {"Ru(0001)": {"is": "bare Ru(0001)", "work_function_eV": {"r²SCAN+rVV10": 5.15}}, "HfO₂": {"is": "amorphous HfO₂ with 6.7 OH per nm²", "note": "This is one patch of 1.2 nm² of one glass, whose sites differ from each other and from other patches'.", "slab's_band_edges_from_the_vacuum_eV": {"r²SCAN+rVV10": {"highest_filled": -5.69, "lowest_empty": -1.4}, "HSE06-D3(BJ)": {"highest_filled": -6.39, "lowest_empty": -1.07}}}}, "precursor_on_the_clean_surfaces": {"Ru(0001)": {"cell": "1.01 nm², 64 atoms before the gas, 3×3 k-points and 510 eV", "whole_molecule": {"held_by": "4 bonds between its Hf and the face's Ru and 10 bonds between its I and the face's Ru", "shortest_distances_Å": {"its Hf to the face's Ru": 2.44, "its I to the face's Ru": 2.74}, "its_most_stretched_bond": "Hf–I, by 19%", "bader_charge_of_the_bound_molecule_e": 0.06, "binding_energy_eV": {"r²SCAN+rVV10": -5.67, "rev-vdW-DF2": -5.01, "optB88-vdW": -4.68, "spread": "0.99 eV (17%)"}, "vibrations": "calculated", "desorption": {"log10_prefactor_per_second_at_250_C": 17.5, "log10_rate_constant_per_second": {"r²SCAN+rVV10": [-48.7, -36.0, -27.4], "rev-vdW-DF2": [-40.9, -29.7, -22.1], "optB88-vdW": [-36.9, -26.5, -19.4], "spread": [11.8, 9.5, 8.0]}}}, "fastest_reaction_by_r²SCAN+rVV10_at_250_C": {"equation": "HfI₄ → HfI₃* + I*", "doubts": ["Some of these results are doubtful; see the notes after them."], "sort": "scission of its Hf–I bond", "lengths_at_its_top_Å": {"Hf–I, parting": 3.47}, "bader_charge_of_the_gas's_atoms_at_its_end_e": 0.1, "reaction_energy_eV": {"r²SCAN+rVV10": -5.75, "rev-vdW-DF2": -5.07, "optB88-vdW": -4.72, "spread": "1.03 eV (18%)"}, "vibrations": "calculated", "log10_prefactor_per_second_at_250_C": 12.1, "notes_on_the_results": {"doubts": ["By r²SCAN+rVV10 at 250 °C its product mostly falls back, so its rate rests on the assumed further step, and would be higher if that is quicker, as when its parts move apart on the metal or one of them desorbs.", "Its reaction energy is that of a lower form of the product, to which no way was calculated."]}}}, "HfO₂": {"cell": "1.19 nm², 105 atoms before the gas, 1×1 k-points and 540 eV", "whole_molecule": {"held_by": "2 bonds between its Hf and the face's O, 1 bond between its I and the face's Hf and 1 hydrogen bond between its I and the face's H", "shortest_distances_Å": {"its Hf to the face's O": 2.12, "its I to the face's Hf": 3.34, "its I to the face's H": 2.65}, "its_most_stretched_bond": "Hf–I, by 9%", "bader_charge_of_the_bound_molecule_e": -0.06, "binding_energy_eV": {"r²SCAN+rVV10": -2.93, "rev-vdW-DF2": -2.4, "optB88-vdW": -2.66, "HSE06-D3(BJ)": -3.43, "ωB97M-V": -3.24, "spread": "1.03 eV (35%)"}, "vibrations": "calculated", "desorption": {"log10_prefactor_per_second_at_250_C": 18.2, "log10_rate_constant_per_second": {"r²SCAN+rVV10": [-15.3, -8.9, -4.6], "rev-vdW-DF2": [-9.0, -3.8, -0.3], "optB88-vdW": [-12.1, -6.3, -2.4], "HSE06-D3(BJ)": [-21.3, -13.7, -8.6], "ωB97M-V": [-19.0, -11.9, -7.1], "spread": [12.3, 9.9, 8.3]}}}, "fastest_reaction_by_r²SCAN+rVV10_at_250_C": {"equation": "O–H* + HfI₄ → O–HfI₃* + HI", "sort": "exchange of its I with the face's O–H", "lengths_at_its_top_Å": {"O–H, parting": 1.58, "H–I, forming": 1.71, "Hf–O, forming": 1.9}, "reaction_energy_with_the_by_product_in_the_gas_eV": {"r²SCAN+rVV10": -1.89, "rev-vdW-DF2": -1.6, "optB88-vdW": -1.78, "HSE06-D3(BJ)": -2.25, "ωB97M-V": -2.11, "spread": "0.65 eV (34%)"}, "desorption_barrier_of_the_by_product_eV": {"r²SCAN+rVV10": 0.52, "rev-vdW-DF2": 0.42, "optB88-vdW": 0.55, "HSE06-D3(BJ)": 0.69, "ωB97M-V": 0.59, "spread": "0.27 eV (52%)"}, "vibrations": "calculated and estimated", "log10_prefactor_per_second_at_250_C": 12.4}, "other_reactions": [{"equation": "HfI₄ → HfI₃* + I*", "r²SCAN+rVV10": {"reaction_energy_eV": -2.54}, "notes_on_the_results": {"doubts": ["At 250 °C its product mostly falls back."]}}]}}, "inhibitor_on_the_clean_surfaces": {"Ru(0001)": {"cell": "1.01 nm², 64 atoms before the gas, 3×3 k-points and 510 eV", "whole_molecule": {"held_by": "2 bonds between its N and the face's Ru", "shortest_distances_Å": {"its N to the face's Ru": 2.3}, "its_most_stretched_bond": "Si–N, by 4%", "bader_charge_of_the_bound_molecule_e": 0.05, "binding_energy_eV": {"r²SCAN+rVV10": -2.08, "rev-vdW-DF2": -1.63, "optB88-vdW": -1.66, "spread": "0.45 eV (22%)"}, "vibrations": "calculated", "desorption": {"log10_prefactor_per_second_at_250_C": 20.5, "log10_rate_constant_per_second": {"r²SCAN+rVV10": [-3.6, 1.0, 4.1], "rev-vdW-DF2": [1.7, 5.3, 7.8], "optB88-vdW": [1.4, 5.0, 7.5], "spread": [5.3, 4.3, 3.7]}}}, "fastest_reaction_by_r²SCAN+rVV10_at_250_C": {"equation": "SiMe₂(NMe₂)₂ → C₆H₁₇N₂Si* + H*, by C–H scission", "doubts": ["Some of these results are doubtful; see the notes after them."], "sort": "scission of one of its C–H bonds", "lengths_at_its_top_Å": {"C–H, parting": 1.42}, "bader_charge_of_the_gas's_atoms_at_its_end_e": -0.55, "reaction_energy_eV": {"r²SCAN+rVV10": -2.75, "rev-vdW-DF2": -2.23, "optB88-vdW": -2.15, "spread": "0.60 eV (22%)"}, "vibrations": "calculated", "log10_prefactor_per_second_at_250_C": 12.3, "notes_on_the_results": {"doubts": ["Its reaction energy is that of a lower form of the product, to which no way was calculated."]}}, "other_reactions": [{"equation": "SiMe₂(NMe₂)₂ → SiMe₂(NMe₂)* + NMe₂*", "r²SCAN+rVV10": {"reaction_energy_eV": -2.41}, "notes_on_the_results": {"doubts": ["At 250 °C its product mostly falls back."]}}]}, "HfO₂": {"cell": "1.19 nm², 105 atoms before the gas, 1×1 k-points and 540 eV", "whole_molecule": {"held_by": "1 bond between its N and the face's Hf", "shortest_distances_Å": {"its N to the face's Hf": 2.64}, "its_most_stretched_bond": "Si–N, by 5%", "bader_charge_of_the_bound_molecule_e": 0.03, "binding_energy_eV": {"r²SCAN+rVV10": -1.23, "rev-vdW-DF2": -0.95, "optB88-vdW": -1.27, "HSE06-D3(BJ)": -1.35, "ωB97M-V": -1.39, "spread": "0.44 eV (36%)"}, "vibrations": "calculated", "desorption": {"log10_prefactor_per_second_at_250_C": 19.9, "log10_rate_constant_per_second": {"r²SCAN+rVV10": [6.8, 9.3, 11.0], "rev-vdW-DF2": [10.1, 12.0, "at once"], "optB88-vdW": [6.4, 9.0, 10.7], "HSE06-D3(BJ)": [5.3, 8.1, 10.0], "ωB97M-V": [5.0, 7.8, 9.7], "spread": [5.1, 4.2, null]}}}, "fastest_reaction_by_r²SCAN+rVV10_at_250_C": {"equation": "O–H* + SiMe₂(NMe₂)₂ → O–SiMe₂(NMe₂)* + HNMe₂", "sort": "exchange of its NMe₂ with the face's O–H", "lengths_at_its_top_Å": {"O–H, parting": 1.02, "H–N, forming": 1.61, "Si–O, forming": 2.42}, "reaction_energy_with_the_by_product_in_the_gas_eV": {"r²SCAN+rVV10": -1.39, "rev-vdW-DF2": -1.27, "optB88-vdW": -1.4, "HSE06-D3(BJ)": -1.47, "ωB97M-V": -1.35, "spread": "0.20 eV (14%)"}, "desorption_barrier_of_the_by_product_eV": {"r²SCAN+rVV10": 0.76, "rev-vdW-DF2": 0.74, "optB88-vdW": 0.87, "HSE06-D3(BJ)": 0.85, "ωB97M-V": 0.75, "spread": "0.13 eV (17%)"}, "vibrations": "calculated", "log10_prefactor_per_second_at_250_C": 11.0}, "other_reactions": [{"equation": "SiMe₂(NMe₂)₂ → SiMe₂(NMe₂)* + NMe₂*", "doubts": ["Some of these results are doubtful; see the notes after them."], "r²SCAN+rVV10": {"reaction_energy_eV": -0.83}, "notes_on_the_results": {"doubts": ["At 250 °C its product mostly falls back.", "Its reaction energy is that of a lower form of the product, to which no way was calculated."]}}]}}, "inhibitor_layers": {"Ru(0001)": {"form": "a layer of SiC₆H₁₇N₂ from SiMe₂(NMe₂)₂, held by C–Ru and N–Ru bonds (SiMe₂(NMe₂)₂ → SiC₆H₁₇N₂* + ½ H₂)", "molecules_in_the_cell": 3, "molecules_per_nm2": 1.9, "height_Å": 5.5, "bonds_to_the_face": {"C–Ru": {"for_each_molecule": 1.7, "mean_Å": 2.22}, "N–Ru": {"for_each_molecule": 1.3, "mean_Å": 2.29}}, "share_of_the_face_hidden_from_above": 0.93, "widest_opening_from_above_Å": 1.3, "widest_opening_with_one_missing_Å": 5.4, "energy_of_adding_the_first_eV": {"r²SCAN+rVV10": -2.2, "rev-vdW-DF2": -1.79, "optB88-vdW": -1.77, "spread": "0.43 eV (20%)"}, "loss_by_heat": {"equation": "C₆H₁₇N₂Si* → CH₂* + C₅H₁₅N₂Si*", "doubts": ["Only the scission of one of each molecule's Si–C bonds was searched. Its other bonds may part far sooner.", "Some of these results are doubtful; see the notes after them."], "reaction_energy_eV": {"r²SCAN+rVV10": -0.59, "rev-vdW-DF2": -0.53, "optB88-vdW": -0.32, "spread": "0.27 eV (46%)"}, "vibrations": "calculated and estimated", "log10_rate_of_crossing_its_top_per_molecule_per_second": {"r²SCAN+rVV10": [10.8, 11.1, 11.4], "rev-vdW-DF2": [10.8, 11.2, 11.4], "optB88-vdW": [8.9, 9.6, 10.1], "spread": [1.9, 1.6, 1.3]}, "notes_on_the_results": {"doubts": ["By r²SCAN+rVV10 at 250 °C its product mostly falls back, so its rate of crossing is an upper limit on its decomposing by this path.", "In C₆H₁₇N₂Si* → CH₂* + C₅H₁₅N₂Si* nothing was followed to the gas. Its products were reached by no joined path, and may still lie far above their lowest places. So the molecule may decompose nearly as fast as it crosses that top.", "Its reaction energy is that of a lower form of the product, to which no way was calculated."]}}, "loss_by_H₂O": {"equation": "C₆H₁₇N₂Si* + H₂O → SiMe₂(NMe₂)₂ + OH*", "doubts": ["Some of these results are doubtful; see the notes after them."], "reaction_energy_with_the_by_product_in_the_gas_eV": {"r²SCAN+rVV10": 0.78, "rev-vdW-DF2": 0.56, "optB88-vdW": 0.63, "spread": "0.22 eV (28%)"}, "vibrations": "calculated", "log10_rate_per_molecule_per_second": {"r²SCAN+rVV10": [-1.4, -0.7, -0.3], "rev-vdW-DF2": [-3.0, -2.0, -1.3], "optB88-vdW": [-2.7, -1.8, -1.1], "spread": [1.6, 1.3, 1.0]}, "notes_on_the_results": {"doubts": ["The layer is crowded, in that its weakest molecule gains 1.4 eV less than a lone one in r²SCAN+rVV10. Any one molecule's loss can relieve that, so a fast loss may only thin the layer."]}}}, "HfO₂": {"form": "a layer of SiC₄H₁₂N from SiMe₂(NMe₂)₂, held by Si–O bonds, in place of some of the face's H (SiMe₂(NMe₂)₂ + H* → SiC₄H₁₂N* + C₂H₇N)", "molecules_in_the_cell": 2, "molecules_per_nm2": 1.7, "height_Å": 3.8, "bonds_to_the_face": {"Si–O": {"for_each_molecule": 1.0, "mean_Å": 1.63}}, "hydrogen_bonds": {"the face's O–H to its N": {"for_each_molecule": 1.0, "mean_Å": 1.73}}, "share_of_the_face_hidden_from_above": 0.65, "widest_opening_from_above_Å": 3.9, "widest_opening_with_one_missing_Å": 8.4, "face's_protons_left_in_the_cell": {"O–H": 6}, "energy_of_adding_the_first_eV": {"r²SCAN+rVV10": -1.39, "rev-vdW-DF2": -1.26, "optB88-vdW": -1.4, "HSE06-D3(BJ)": -1.47, "ωB97M-V": -1.35, "spread": "0.21 eV (15%)"}, "loss_by_heat": {"equation": "C₄H₁₂NOSi* + H* → C₄H₁₃NOSi", "note": "In r²SCAN+rVV10 its top is crossed far faster than this, and the rate is set by the escape of what leaves.", "reaction_energy_with_the_by_product_adsorbed_eV": {"r²SCAN+rVV10": 0.96, "rev-vdW-DF2": 1.02, "optB88-vdW": 0.99, "HSE06-D3(BJ)": 0.99, "ωB97M-V": 0.86, "spread": "0.16 eV (17%)"}, "reaction_energy_with_the_by_product_in_the_gas_eV": {"r²SCAN+rVV10": 2.64, "rev-vdW-DF2": 2.44, "optB88-vdW": 2.71, "HSE06-D3(BJ)": 2.67, "ωB97M-V": 2.68, "spread": "0.27 eV (10%)"}, "vibrations": "calculated", "log10_rate_per_molecule_per_second": {"r²SCAN+rVV10": [-11.4, -5.6, -1.7], "rev-vdW-DF2": [-9.0, -3.6, 0.0], "optB88-vdW": [-12.2, -6.2, -2.2], "HSE06-D3(BJ)": [-11.7, -5.9, -1.9], "ωB97M-V": [-11.9, -6.0, -2.0], "spread": [3.2, 2.6, 2.2]}}, "loss_by_H₂O": {"equation": "C₄H₁₂NOSi* + H₂O → C₄H₁₃NOSi + OH*", "note": "In r²SCAN+rVV10 its top is crossed far faster than this, and the rate is set by the escape of what leaves.", "reaction_energy_with_the_by_product_adsorbed_eV": {"r²SCAN+rVV10": -0.1, "rev-vdW-DF2": -0.01, "optB88-vdW": -0.12, "HSE06-D3(BJ)": -0.01, "ωB97M-V": -0.11, "spread": "0.11 eV (110%)"}, "reaction_energy_with_the_by_product_in_the_gas_eV": {"r²SCAN+rVV10": 0.99, "rev-vdW-DF2": 0.94, "optB88-vdW": 1.13, "HSE06-D3(BJ)": 1.14, "ωB97M-V": 1.01, "spread": "0.20 eV (20%)"}, "vibrations": "calculated", "log10_rate_per_molecule_per_second": {"r²SCAN+rVV10": [-3.0, -0.9, 0.6], "rev-vdW-DF2": [-2.5, -0.4, 0.9], "optB88-vdW": [-4.8, -2.3, -0.6], "HSE06-D3(BJ)": [-4.9, -2.4, -0.7], "ωB97M-V": [-3.3, -1.1, 0.4], "spread": [2.4, 2.0, 1.6]}}}}, "precursor_on_a_full_layer": {"Ru(0001)": {"note": "These take the layer as given, though r²SCAN+rVV10 doesn't show it to stay at 150 or 250 or 350 °C.", "cell": "1.57 nm², with 178 atoms in the slab and its layer, 2×2 k-points and a cutoff of 510 eV", "not_searched": ["The products of scission of its Hf–I bond didn't keep their bonds as DFT relaxed them."], "whole_molecule": {"held_by": "no bond or hydrogen bond, going by distances", "shortest_distances_Å": {"its I to an inhibitor's H": 3.11}, "height_of_its_Hf_above_the_undisturbed_layer's_highest_heavy_atom_Å": 2.5, "bader_charge_of_the_bound_molecule_e": -0.09, "binding_energy_eV": {"r²SCAN+rVV10": -0.5, "rev-vdW-DF2": -0.44, "optB88-vdW": -0.62, "spread": "0.18 eV (36%)"}, "vibrations": "estimated", "desorption": {"log10_rate_constant_per_second": {"r²SCAN+rVV10": ["at once", "at once", "at once"], "rev-vdW-DF2": ["at once", "at once", "at once"], "optB88-vdW": [11.7, 12.9, "at once"]}}}, "other_reactions": [{"equation": "[C₆H₁₇N₂Si]* + HfI₄ → I* + [C₆H₁₇N₂Si]HfI₃*, where the inhibitor's group is in square brackets", "doubts": ["Some of these results are doubtful; see the notes after them."], "r²SCAN+rVV10": {"reaction_energy_eV": -1.32}, "notes_on_the_results": {"doubts": ["Its saddle wasn't followed down to the reactants and the products."]}}], "notes_on_the_results": {"doubts": ["The whole precursor binds more strongly once it has entered between the inhibitors, which is listed as a reaction."]}}, "HfO₂": {"cell": "1.19 nm², with 139 atoms in the slab and its layer, 1×1 k-points and a cutoff of 540 eV", "not_searched": ["The clean face's reaction HfI₄ → HfI₃* + I* wasn't searched here."], "whole_molecule": {"held_by": "no bond or hydrogen bond, going by distances", "shortest_distances_Å": {"its I to the face's O": 3.34}, "height_of_its_Hf_above_the_undisturbed_layer's_highest_heavy_atom_Å": 0.5, "bader_charge_of_the_bound_molecule_e": 0.05, "binding_energy_eV": {"r²SCAN+rVV10": -0.61, "rev-vdW-DF2": -0.51, "optB88-vdW": -0.78, "HSE06-D3(BJ)": -0.98, "ωB97M-V": -0.74, "spread": "0.47 eV (77%)"}, "vibrations": "estimated", "desorption": {"log10_prefactor_per_second_at_250_C": 17.8, "log10_rate_constant_per_second": {"r²SCAN+rVV10": [11.8, 13.0, "at once"], "rev-vdW-DF2": ["at once", "at once", "at once"], "optB88-vdW": [9.8, 11.3, 12.4], "HSE06-D3(BJ)": [7.4, 9.4, 10.8], "ωB97M-V": [10.2, 11.7, 12.7]}}}, "fastest_reaction_by_r²SCAN+rVV10_at_250_C": {"equation": "O–H* + HfI₄ → O–HfI₃* + HI", "doubts": ["Some of these results are doubtful; see the notes after them."], "sort": "exchange of its I with the face's O–H", "lengths_at_its_top_Å": {"O–H, parting": 1.56, "H–I, forming": 1.77, "Hf–O, forming": 2.11}, "reaction_energy_with_the_by_product_in_the_gas_eV": {"r²SCAN+rVV10": -2.38, "rev-vdW-DF2": -1.92, "optB88-vdW": -2.21, "HSE06-D3(BJ)": -2.78, "ωB97M-V": -2.92, "spread": "1.00 eV (42%)"}, "desorption_barrier_of_the_by_product_eV": {"r²SCAN+rVV10": 0.37, "rev-vdW-DF2": 0.38, "optB88-vdW": 0.44, "HSE06-D3(BJ)": 0.49, "ωB97M-V": 0.33, "spread": "0.16 eV (43%)"}, "vibrations": "calculated and estimated", "notes_on_the_results": {"doubts": ["Its saddle wasn't followed down to the reactants and the products.", "Other bonds changed too, or an inhibitor was pushed up, and the energies include that."]}}, "other_reactions": [{"equation": "O–[C₄H₁₂NSi]* + HfI₄ → O–HfI₃* + [C₄H₁₂NSi]I, where the inhibitor's group is in square brackets", "doubts": ["Some of these results are doubtful; see the notes after them."], "r²SCAN+rVV10": {"reaction_energy_with_the_by_product_in_the_gas_eV": -0.03}, "notes_on_the_results": {"doubts": ["Its saddle wasn't followed down to the reactants and the products."]}}]}}, "precursor_on_a_layer_with_one_molecule_missing": {"Ru(0001)": {"note": "These take the layer as given, though r²SCAN+rVV10 doesn't show it to stay at 150 or 250 or 350 °C.", "cell": "1.57 nm², with 152 atoms in the slab and its layer, 2×2 k-points and a cutoff of 510 eV", "not_searched": ["No further reaction was searched, since in the learned potential the precursor reacts freely with the face itself."], "whole_molecule": {"held_by": "bonding of its Hf to the face's Ru and bonding of its I to the face's Ru", "shortest_distances_Å": {"its I to the face's Ru": 2.71, "its Hf to the face's Ru": 2.43}, "height_of_its_Hf_above_the_undisturbed_layer's_highest_heavy_atom_Å": -2.5, "bader_charge_of_the_bound_molecule_e": -0.17, "binding_energy_eV": {"r²SCAN+rVV10": -4.43, "rev-vdW-DF2": -3.76, "optB88-vdW": -3.64, "spread": "0.79 eV (18%)"}, "vibrations": "estimated", "desorption": {"log10_prefactor_per_second_at_250_C": 18.5, "log10_rate_constant_per_second": {"r²SCAN+rVV10": [-33.5, -23.5, -16.8], "rev-vdW-DF2": [-25.5, -17.1, -11.4], "optB88-vdW": [-24.0, -15.9, -10.4], "spread": [9.5, 7.6, 6.4]}}}, "fastest_reaction_by_r²SCAN+rVV10_at_250_C": {"equation": "HfI₄ → its products* (Hf–I parted)", "doubts": ["Some of these results are doubtful; see the notes after them."], "sort": "the reaction of a pose as DFT relaxed it", "reaction_energy_eV": {"r²SCAN+rVV10": -4.61, "rev-vdW-DF2": -3.93, "optB88-vdW": -3.79, "spread": "0.82 eV (18%)"}, "vibrations": "estimated", "notes_on_the_results": {"doubts": ["No barrier was found on the path to its product, so its rate is an upper limit.", "That nothing hinders its way from the gas is the learned potential's finding alone."]}}, "other_reactions": [{"equation": "HfI₄ → HfI₃* + I*", "doubts": ["Some of these results are doubtful; see the notes after them."], "r²SCAN+rVV10": {"reaction_energy_eV": -4.62}, "notes_on_the_results": {"doubts": ["Its top is a constrained structure, and no saddle.", "At 250 °C its product mostly falls back.", "No top was located before its product, and none is given. A constrained structure beyond that product stands in for one in its rates, which would be about the same without it."]}}]}, "HfO₂": {"cell": "1.19 nm², with 122 atoms in the slab and its layer, 1×1 k-points and a cutoff of 540 eV", "not_searched": ["The clean face's reaction HfI₄ → HfI₃* + I* wasn't searched here."], "whole_molecule": {"held_by": "bonding of its Hf to the face's O", "shortest_distances_Å": {"its Hf to the face's O": 2.18}, "height_of_its_Hf_above_the_undisturbed_layer's_highest_heavy_atom_Å": -1.8, "bader_charge_of_the_bound_molecule_e": 0.0, "binding_energy_eV": {"r²SCAN+rVV10": -1.33, "rev-vdW-DF2": -1.06, "optB88-vdW": -1.38, "HSE06-D3(BJ)": -1.91, "ωB97M-V": -1.57, "spread": "0.85 eV (64%)"}, "vibrations": "estimated", "desorption": {"log10_prefactor_per_second_at_250_C": 18.9, "log10_rate_constant_per_second": {"r²SCAN+rVV10": [2.9, 6.0, 8.0], "rev-vdW-DF2": [6.1, 8.5, 10.2], "optB88-vdW": [2.3, 5.5, 7.6], "HSE06-D3(BJ)": [-4.0, 0.4, 3.3], "ωB97M-V": [0.0, 3.6, 6.0], "spread": [10.1, 8.1, 6.9]}}}, "other_reactions": [{"equation": "O–[C₄H₁₂NSi]* + HfI₄ → O–HfI₃* + [C₄H₁₂NSi]I, where the inhibitor's group is in square brackets", "r²SCAN+rVV10": {"reaction_energy_with_the_by_product_in_the_gas_eV": 0.13}}]}}, "comparison": {"about": "These are calculated steps on ideal slabs, and no forecast of whether or where a film grows, even where the methods agree. A rule that we built on such steps called 22 of 50 published cases of selective deposition rightly (44%), where always saying “no selectivity” gets 25. What follows comes from the same states as the rates above. The precursor's uptake is how often an empty site gains it for at least a second. Where the bound molecule stays that long, every collision is assumed to count, less any that a calculated saddle before that state turns back. Otherwise it's the collisions times the chance of its likeliest reaction that leaves its central atom there. It has a range where a product can fall back or carry that atom off, or where the whole molecule, if it ignored its neighbours, would fill most sites but leaves within a second, as the further step that uses that state up takes a second or no time. Where r²SCAN+rVV10 has a by-product leave within that second, its calculated exit is the further step, and gives no range. By our own criterion the inhibitor stays where a lone molecule takes the layer's form within 100 s at 100 Pa, and then can't return to the gas within a second. A form that loses an H to a metal, or an acidic one to a bare metallic nitride's N or a metal's adsorbed O (whose hop to the metal is assumed), stays instead unless it's over 0.2 eV uphill in free energy, with that H adsorbed or gone as H₂ at 0.1 Pa, and always where we lack the H's energy. The layer is then taken to be complete, unless heat removes one of its molecules, or takes one over the top of a scission on a metal (other than a β hydrogen's), within a second, which may only thin it, and the precursor then has no rate. Nor has it where a form that wouldn't last crosses such a top, or loses one of two fragments other than H, sooner than it returns to the gas. Otherwise, where no form stays the surface is taken to be clean, though a few molecules may still break there, and where only another form does, whose layer wasn't calculated, the precursor has no rate. A layer is full by our own cut-off on what a further molecule gains, and a missing molecule's site is as it was before the inhibitor came. Further bonds, cross-links and reactions of a molecule's leftover ligands are left out, and only a few sorts of loss were searched. A form that has given off a by-product is assumed not to return, though on a hydroxylated oxide it might, by taking a neighbouring OH's proton.", "the_inhibitor's_fate": {"Ru(0001)": {"note": "These leave out a possible way of decomposing, which wasn't searched.", "r²SCAN+rVV10": ["thins or decomposes", "thins or decomposes", "thins or decomposes"], "rev-vdW-DF2": ["thins or decomposes", "thins or decomposes", "thins or decomposes"], "optB88-vdW": ["thins or decomposes", "thins or decomposes", "thins or decomposes"]}, "HfO₂": {"r²SCAN+rVV10": ["stays", "stays", "stays"], "rev-vdW-DF2": ["stays", "stays", "stays"], "optB88-vdW": ["stays", "stays", "stays"], "HSE06-D3(BJ)": ["stays", "stays", "stays"], "ωB97M-V": ["stays", "stays", "stays"]}}, "log10_of_the_precursor's_uptake_on_Ru(0001)_over_that_on_HfO₂": {"without the inhibitor": {"r²SCAN+rVV10": [0.0, 0.0, 0.0], "rev-vdW-DF2": [0.0, 0.0, 0.0], "optB88-vdW": [0.0, 0.0, 0.0], "spread": [0.0, 0.0, 0.0]}}, "at_250_C": {"the inhibitor": "By r²SCAN+rVV10, on Ru(0001) the inhibitor thins or decomposes, and on HfO₂ it stays. On Ru(0001) heat breaks up a better-held molecule of the layer in very roughly 10^-11 s (C₆H₁₇N₂Si* → CH₂* + C₅H₁₅N₂Si*, -0.6 eV), though its fragments may rejoin. What that leaves can differ from the calculated gap. On Ru(0001) H₂O removes a better-held molecule of the layer in about 10^1 s (C₆H₁₇N₂Si* + H₂O → SiMe₂(NMe₂)₂ + OH*, +0.8 eV), which may only thin it, as it's crowded. What that leaves can differ from the calculated gap. On HfO₂ H₂O removes a better-held molecule of the layer in about 10^1 s (C₄H₁₂NOSi* + H₂O → C₄H₁₃NOSi + OH*, +1.0 eV). What that leaves can differ from the calculated gap. On HfO₂ one more molecule would still lower the free energy, by about 0.7 eV, so a real layer may be denser, and may block better. On HfO₂ each of its molecules keeps a reactive group on its Si, whose further reactions are left out. The film's own surface is like HfO₂, so in this model further doses of the inhibitor would fare on the film as they do there.", "without the inhibitor": "By r²SCAN+rVV10, on Ru(0001) the precursor binds by 5.7 eV and stays, and is assumed to be taken up at every collision, which is an upper limit, as any barrier on its way in is left out. On HfO₂ the precursor binds by 2.9 eV and stays, and is assumed to be taken up at every collision, which is an upper limit, as any barrier on its way in is left out. Its calculated uptake is within tenfold on the two by all 3 methods. It's over 1 s⁻¹ on both by all 3 methods."}}, "run_times": {"about": "Measured hours of all the calculations that this pair draws on, most of which other records share. A card is a GPU.", "programs": ["dft", "dft", "PET-MAD-S 1.6.0", "simple-dftd3 1.7"], "r²SCAN+rVV10": {"core_hours": 1587.63, "card_hours": 0.07}, "rev-vdW-DF2": {"core_hours": 222.06}, "optB88-vdW": {"core_hours": 210.16}, "HSE06-D3(BJ)": {"core_hours": 24.49, "card_hours": 0.38}, "ωB97M-V": {"core_hours": 179.5, "card_hours": 0.71}, "searches, and other runs": {"core_hours": 656.83, "card_hours": 0.28}}}